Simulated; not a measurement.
{"property": "adsorption energy", "adsorbate": "AlMe3", "adsorbate_name": "trimethylaluminium", "adsorbate_formula": "C3H9Al", "surface": "α-quartz SiO₂(10-10) with 7.6 vicinal silanols per nm²", "series": ["Adsorption of the methylaluminium chlorides on α-quartz SiO₂(10-10) with 7.6 vicinal silanols per nm², changing the number of Cl", "Adsorption of compounds of Al on α-quartz SiO₂(10-10) with 7.6 vicinal silanols per nm², changing the ligands", "Adsorption of the compounds MMe3 on α-quartz SiO₂(10-10) with 7.6 vicinal silanols per nm², changing the central atom M", "Adsorption of AlMe3 on hydroxylated SiO₂, changing its form and face"], "definition": "The energy of the slab with one adsorbate, less those of the relaxed clean slab and the free adsorbate, so that a negative one means binding. It has no zero-point, thermal or spin–orbit term.", "method": "Plane-wave PAW DFT, with a dipole correction and Gaussian smearing of 0.01 eV, extrapolated to none. r²SCAN+rVV10 relaxed the slabs at a cutoff of 570 eV with the Γ point. rev-vdW-DF2, RPBE-D3, HSE06-D3 and ωB97M-V are self-consistent single points on those structures, at 510 eV (570 for ωB97M-V). D3 is the dftd3 library's, with zero damping for RPBE and Becke–Johnson damping for HSE06. The free adsorbate is in a box, at Γ, relaxed from a conformer that the learned potential OrbMol chose. The DFT code's cutoffs are the middle of a smooth edge, and its single points have its search for lower electronic states. The slab's runs have no spin, and that with the adsorbate was tested for a magnetic state.", "slab": "The slab was cut from the bulk crystal, with six planes of Si. Its lowest layers are held at the bulk's places, and their cut bonds are capped with OH. Its top was annealed with the learned potential PET-MAD-S 1.6, and r²SCAN+rVV10 then chose among several forms. Its cell has 30 Si, 70 O and 20 H, and one adsorbate on one side, which is 0.76 per nm².", "search": "The learned potential PET-MAD with D3 and another learned potential proposed poses from 240 starts and 48 further moves. DFT took a few steps in 10 trials, and went on to relax 4. The search was for the whole molecule, and didn't look for its reactions, whose products may lie much lower. Starts were put in contact, so a barrier may lie between the gas and a structure here.", "known_errors": "Against 14 measured energies of small molecules on hydroxylated silica, r²SCAN+rVV10 failed our check. It missed them by 0.51 eV on average (95% of their mean), mostly binding too strongly, and changes between like cases by 0.30 eV (326%). The other methods' errors in the energies were 83% in rev-vdW-DF2, 78% in RPBE-D3, 101% in HSE06-D3 and 93% in ωB97M-V. All but one of those cases set a powder against the best site of a small patch of glass, which has deep hollows and strained Si. They leave out additions across a Si–O bond, by a rule made after the first results. On quartz, the one crystal, r²SCAN+rVV10's error was 5%. None of those adsorbates had Al. In 76 adsorptions of molecules on silicon and, less often, its oxide and nitride, mostly weak ones, the mean differences from our values corrected to CCSD(T) were 8% (0.05 eV) for r²SCAN+rVV10, 10% for rev-vdW-DF2, 12% for ωB97M-V, 15% for RPBE-D3 and 17% for HSE06-D3. In 70 random cases, two searches that were at least as thorough as this one differed by over 0.05 eV in five (by up to 1.2 eV, or about 50%), and in a sixth only one of them found a minimum with the molecule whole. So a lower structure is missed in a few per cent or more. In 25 cases, 1.3 to 2 times the area moved the energy by 0.02 eV on average (1%), and 0.19 at most. In 27 cases on nine crystalline faces, a slab half as thick again moved it by 0.01 eV on average (1%) and 0.08 at most, but on rutile TiO₂(110) the thickness moved it by up to 0.3 eV (12%).", "notes": ["The energies count from a single molecule, but its vapour can be largely dimers or larger clusters, from which it would bind less strongly."], "adsorption_energy_eV": {"r²SCAN+rVV10": -1.15, "rev-vdW-DF2": -0.94, "RPBE-D3": -0.85, "HSE06-D3": -1.15, "ωB97M-V": -1.12}, "agreement": "The 5 functionals agree on the sign. They span 0.30 eV, or 26% of r²SCAN+rVV10's value.", "the_same_from_half_of_Al2Me6_eV": {"r²SCAN+rVV10": -0.59, "rev-vdW-DF2": -0.5, "RPBE-D3": -0.44, "HSE06-D3": -0.62, "ωB97M-V": -0.63}, "log10_of_the_desorption_rate_per_s": {"about": "Only an estimate, which takes the binding energy for the barrier. Its prefactor of 1e16 per second is assumed, and could be off by two or three powers of ten. Each 0.1 eV of error in the energy is about another, and r²SCAN+rVV10 mostly binds too strongly, so the true rate is probably higher, and may lie outside the range. A reaction may come first.", "150 °C": {"r²SCAN+rVV10": 2, "range_over_the_functionals": [2, 6]}, "300 °C": {"r²SCAN+rVV10": 6, "range_over_the_functionals": [6, 9]}}, "in_r²SCAN+rVV10": {"geometry": {"about": "A bond here is a distance within 0.4 Å of the sum of two covalent radii, or 0.3 Å with H.", "binding": "Its Al is bonded to 1 O of the surface.", "bonds_to_the_surface": {"adsorbate Al (which had bonds to 3 C) to surface O (which had bonds to 1 H and 1 Si)": {"ang": [1.97], "bond_index_ICOBI": [0.36]}}, "height_of_its_lowest_C_over_the_outermost_O_ang": 2.04, "its_most_changed_bonds_free_and_adsorbed_ang": {"Al–C": [[1.953, 1.985], [1.953, 1.985], [1.953, 1.966]]}, "angles_free_and_adsorbed_deg": {"at its bonded Al": [[120.0, 120.0, 120.0], [115.7, 116.5, 118.1]]}, "largest_move_in_the_slab_but_for_H_ang": {"O": 0.24}, "shortest_distance_to_its_periodic_images_ang": 6.11}, "parts_of_the_energy_eV": {"straining_the_slab": 0.35, "straining_the_adsorbate": 0.26, "between_its_periodic_images_without_the_slab": 0.0, "joining_the_two_in_those_shapes": -1.76}, "rVV10's_term_within_the_whole_eV": -0.31, "bader_charges_e": {"net_on_the_adsorbate's_atoms": 0.06, "at_its_closest_bonds_before_and_after": {"adsorbate Al (which had bonds to 3 C)": [2.35, 2.42], "surface O (which had bonds to 1 H and 1 Si)": [-1.49, -1.57]}}, "dipole_of_the_free_adsorbate_debye": 0.0, "shift_of_the_vacuum_level_on_adsorption_eV": 0.22, "structure": {"about": "In Å, from the slab's nearest atom, with z along the outward normal.", "cell_ang": [[11.121, 0.0, 0.0], [0.937, 11.766, 0.0], [0.0, 0.0, 30.0]], "adsorbate": ["Al -2.96 -0.84 1.44", "C -3.11 -2.82 1.42", "H -3.48 -3.22 2.37", "H -2.13 -3.27 1.24", "H -3.83 -3.17 0.66", "C -1.18 -0.12 1.92", "H -0.35 -0.81 1.72", "H -1.11 0.11 2.99", "H -0.97 0.84 1.42", "C -4.52 0.19 2.05", "H -4.35 1.27 2.02", "H -5.42 -0.01 1.46", "H -4.78 -0.04 3.09"], "nearest_atoms_of_the_slab": ["H 0.00 0.00 0.00", "H -2.69 -4.62 -0.05", "O -3.03 -0.43 -0.48", "H -3.37 0.51 -0.61", "H -4.78 2.08 -0.45", "H -5.95 -4.28 -0.45", "O 0.41 -0.35 -0.80", "O -2.21 -5.04 -0.78", "H 1.07 -1.91 -0.47", "O -5.61 -5.20 -0.41", "O -1.88 -2.53 -1.55", "O -3.89 1.97 -0.81", "O -6.49 -2.66 -0.81", "O -7.01 1.91 -0.44", "O -4.35 -2.01 -2.20", "O -6.08 -0.16 -1.63", "Si -2.92 -1.34 -1.84", "Si -1.65 -4.07 -1.97", "O 1.49 -2.80 -0.44", "O 0.73 2.17 -1.55", "Si -5.93 -1.72 -2.02", "H -7.41 -2.55 -0.50", "H -1.56 -6.61 -0.44", "Si -7.12 1.06 -1.81"]}}, "orbital_levels_from_the_vacuum_eV": {"about": "A thin slab's edges differ from a thick crystal's, and may be those of either face. An empty level within 1.2 eV of the vacuum is left out.", "r²SCAN+rVV10": {"clean_slab_over_the_whole_zone": {"highest_filled": -8.49, "lowest_empty": -2.05}, "free_adsorbate": {"highest_filled": -6.51}, "with_the_adsorbate_on_the_mesh": {"highest_filled": -6.34, "lowest_empty": -2.25, "shares_of_those_on_the_adsorbate": [0.97, 0.01]}}, "HSE06": {"clean_slab_over_the_whole_zone": {"highest_filled": -9.4, "lowest_empty": -1.85}, "free_adsorbate": {"highest_filled": -7.15}, "with_the_adsorbate_on_the_mesh": {"highest_filled": -6.96, "lowest_empty": -2.06, "shares_of_those_on_the_adsorbate": [0.97, 0.01]}}}, "runs_below": "They are those on the slab with its adsorbate, and any that ran out of memory. The references' had like inputs, and are left out with their warnings. The first steps were stopped after six on purpose, which the DFT code can call a failure.", "run_times": ["relaxations with a learned potential, and not DFT (133 atoms): 55 s on one shared H100.", "search for poses with the learned potential PET-MAD-S 1.6.0 and D3 (133 atoms): 1,253 s on 16 vCPUs (Intel Xeon).", "r²SCAN+rVV10 first steps from several poses in the DFT code, 3 runs (133 atoms): 113 to 551 s each on 8 vCPUs (AMD EPYC, Intel Xeon).", "r²SCAN+rVV10 relaxation, 4 runs (133 atoms): 81 to 233 s each on 8 vCPUs (AMD EPYC, Intel Xeon).", "r²SCAN+rVV10 single point (133 atoms): 123 s on 8 vCPUs (AMD EPYC).", "rev-vdW-DF2 and RPBE single points (133 atoms): 34 s on 8 vCPUs (AMD EPYC).", "HSE06 single point (133 atoms): 11 s on one H200.", "ωB97M-V single point (133 atoms): 26 s on one H200.", "run in the DFT code that needed more memory: 50 s on 8 vCPUs (AMD EPYC)."]}